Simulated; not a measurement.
{"formula": "Ba3ZnON2", "space_group": "P4/mmm", "property": "point defect", "of": {"defect": "O vacancy"}, "method": {"name": "HSE06 supercell at one k-point, with the atoms held where r²SCAN left them after a search in PBEsol, and corrected for its size", "program": "VASP 6.6.1, with our DFT code for the band gap and the permittivities, and pydefect 0.10.1 for the correction", "known_error": "Seven anion vacancies' levels were 0.5 eV from measured ones on average."}, "notes": ["Charges from +2 to 0 were calculated, in a supercell of 56 atoms whose images lie 11.6 Å apart. There, at one mean-value k-point, away from Γ, VASP relaxed five defect structures with PBEsol, and then, with r²SCAN, the best at each charge that the defect held. A relaxation stops, often at its first step in the second functional, once it is predicted to gain under 4 meV more in the first or 8 meV in the second, and that gain is counted. One that runs out of steps may have up to 50 meV left. The size correction (after Kumagai and Oba) uses a static permittivity of 53 to 56 by axis."], "caution": "Some of these results are doubtful; see the notes after them.", "structure": {"cell": {"a": 4.107, "c": 9.167}, "sites": [["Ba", "1a", 0, 0, 0], ["Ba", "2h", 0.5, 0.5, 0.2818], ["Zn", "1b", 0, 0, 0.5], ["O", "1c", 0.5, 0.5, 0], ["N", "2g", 0, 0, 0.3011]], "relaxed_in": "r²SCAN", "starting_structure": "a calculated one from the Materials Project"}, "values": {"host_band_gap_eV": 1.29, "stable_charges": [2, 1, 0], "further_charges_may_be_stable": true, "transition_levels": [{"charges": "+2/+1", "above_valence_band_eV": 0.08, "below_conduction_band_eV": 1.21}, {"charges": "+1/0", "above_valence_band_eV": 1.2, "below_conduction_band_eV": 0.09}]}, "ground_state": {"method": "r²SCAN", "program": "our DFT code", "energy_above_hull_meV_per_atom": 9, "magnetic_order": "none"}, "notes_on_the_results": {"notes": ["VASP then ran HSE06 on three of the defect's structures and on the perfect cell, with the atoms held. Those are the states that were stable in r²SCAN or might become so, and the hybrid hasn't tested any other charge. The valence-band top is the perfect cell's highest level, moved by r²SCAN's step from its k-point to the true top, and the gap of 1.3 eV is HSE06's by our DFT code.", "As the Fermi level rises through the gap, the defect's charge goes from +2 to +1, then 0. (+2/+1) lies 0.08 eV above the valence-band top and 1.21 eV below the conduction-band bottom. (+1/0) lies 1.20 eV above the valence-band top and 0.09 eV below the conduction-band bottom. No negative state was found to be stable in the gap.", "Counting from the valence-band top, the study from r²SCAN's energies, in the same gap, has (+2/+1) at 0.10 eV; (+1/0) at 1.29 eV. Not all of that study's levels are settled.", "At a charge of +2, its 6 nearest Ba (at first 2.58 to 2.90 Å away) move about 0.2 Å outwards. At a charge of +1, with one unpaired electron and 83% of the atoms' spin on six Ba, its 6 nearest Ba (at first 2.58 to 2.90 Å away) move about 0.1 Å outwards. At a charge of 0, its 6 nearest Ba (at first 2.58 to 2.90 Å away) move about 0.1 Å outwards.", "No run was made at a negative charge, since the search stops where PBEsol shows no level of the defect's own for more electrons, so such a state isn't ruled out. That near the valence-band top, and at so high a charge, (+2/+1) may not lie in the gap at all, given the error of the correction for the cell's size.", "The study in r²SCAN has these doubts, which the hybrid hasn't tested. With the Fermi level at the conduction-band bottom, N on O's site and a distant vacancy of N together cost 0.6 eV less, so there this vacancy may turn into such a pair.", "The remaining notes are on the crystal's structure and ground state.", "At its size, the gap in r²SCAN is typically 20 to 40% too narrow, by our tests, and can be under half the real one."]}, "run_times": {"this_property": ["Our DFT code, r²SCAN single point (7 atoms, 64 k-points): 7 s on 4 vCPUs (Intel Xeon).", "Our DFT code, HSE06 single point with band energies (7 atoms, 147 k-points, bands at 2 k-points): 57 s on 16 vCPUs (Intel Xeon).", "Our DFT code, r²SCAN single point with band energies (7 atoms, 128 k-points, bands at 4 k-points): 9 s on 4 vCPUs (Intel Xeon).", "Our DFT code, r²SCAN DFPT Γ-point phonons, permittivity and Born charges with their ground state (7 atoms, 256 k-points, further k-points of its own for the field's response): 50 s on 16 vCPUs (AMD EPYC).", "Our DFT code, r²SCAN DFPT Γ-point phonons with their ground state (7 atoms, 968 k-points): 51 s on 16 vCPUs (AMD EPYC).", "pydefect, finite-size charge corrections, 7 runs: 1 to 2 s each on 4 vCPUs (AMD EPYC), summing to 12 s.", "Its runs, timed or not, include those on the perfect crystal, and the semilocal search for the defect's structures."]}}